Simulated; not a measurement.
{"what": "the Si 2p and O 1s XPS lines at a defect", "defect": "a vacancy of O", "place": "0.1 Å into the amorphous SiO₂ from interface 1, the upper (001) face of Si₀.₇₅Ge₀.₂₅ under SiO₂", "stack": "HfO₂/SiO₂ on Si₀.₇₅Ge₀.₂₅(001)", "series": ["XPS lines: the vacancy at site 99 in a stack of HfO₂/SiO₂ on Si(001), and in stacks of the same bonding, by the channel's share of Ge", "XPS lines: the O vacancy in a stack of HfO₂/SiO₂ on Si₀.₇₅Ge₀.₂₅(001), by its depth at interface 1, the upper (001) face of Si₀.₇₅Ge₀.₂₅ under SiO₂"], "model": "The clean cell has 289 atoms and is 10.9 × 10.9 Å in the plane. It repeats 16 Å of Si₀.₇₅Ge₀.₂₅, 6 Å of amorphous SiO₂, 10 Å of amorphous HfO₂ and 6 Å of amorphous SiO₂, with no vacuum. The cell is a periodic stack of 16 Å of Si₀.₇₅Ge₀.₂₅(001), at Si's r²SCAN lattice in the plane, and 10 Å of amorphous HfO₂, of about 9.5 g/cm³, with 6 Å of amorphous SiO₂ between them on each side. The alloy is ordered, and its outermost plane on each face is all Si. The channel's two faces have 24 Si–O and 4 Si–H bonds, and 2 Si–Si between their own atoms. The film has just enough oxygen to close every shell. The learned potentials NEP89 and PET-MAD melted the film and cooled it over about 160 ps, with restraints that kept the faces' chosen bonds, the layers and a small dipole, and kept it from crystallising. It was chosen from several such quenches for a clean gap and a weak field in the channel, in r²SCAN, as HfO₂/SiO₂ on Si(001), whose elements were then changed. r²SCAN made and undid 12 defects in it, to let it settle, and relaxed its atoms and its period. A real interface has many local structures, and this is only one model.", "method": "XPS binding energies by ΔSCF in VASP 6.6.1, with plane waves to 420 eV and PAW potentials, in the screened hybrid HSE06, the meta-GGA r²SCAN and the GGA PBEsol, each self-consistent. A binding energy is the total energy with one core electron taken from one atom, less the ground state's, with the atoms held. The valence electrons relax about the hole. The hole is spherical and has no spin, and the other core electrons are frozen, so there are no multiplets, spin–orbit splittings, satellites or widths. The structures were relaxed beforehand in our DFT code's HSE06. The runs have the one k-point (¼, ¼, ¼). The electron leaves the cell, and the hole's periodic images are removed by this study's own solution of Komsa and Pasquarello's model, with the layers' calculated optical permittivities. That leaves a lone hole at its nearest interface, with the thick layer on each side going on for ever, and with any layer of under 8.5 Å between them as it is. No layer has free carriers. The defect has the lowest form that a search found near its site, from starts that were built by rule or proposed by learned potentials. It's named as it was built, and its bonds show what it became. Only a few of the added and near atoms have a hole. Most near ones were picked for a bond to an added atom or for the largest change of their potential in our DFT code, so they aren't typical. Each charge has the spin that a search for lower electronic states found in our DFT code, and keeps it with the hole. Of the charges that stayed at the defect, those given are up to three that HSE06 has lowest as the Fermi level crosses the gap of Si₀.₇₅Ge₀.₂₅, with the one at its top, and the neutral one of a bare O vacancy. None under −4 was tried, and those over +4 only for some impurities and added protons. The defect's own images are removed by that model too, with static permittivities, and its cell is lined up with the clean stack at the far atoms. The PAW files are Ge_d_GW, H, Hf_sv_GW, O and Si_GW. VASP's warning from BRMIX comes once, as a charged cell's run starts from neutral atoms' densities, and is harmless there. Where mixing didn't settle, a run went on by direct minimisation, and any error from FEXCP is that first try's.", "known_errors": "Against measurements, this study's HSE06 values (r²SCAN's at metals) were off on average by 0.32 eV (28.4%) in 55 shifts of atoms at interfaces or defects (with the right sign in 50 of the 51 of 0.3 eV or more), 0.33 eV (12.1%) in 16 shifts between layers (with the right sign in 16 of the 16 of 0.3 eV or more) and 0.42 eV (42% of a typical shift of 1 eV) in 38 lines counted from another element's or from a metal's Fermi level. Our marks are 25% with nine right signs in ten for each of the first two groups, and 0.5 eV for the third. By those, the first misses. Without GeO₂'s values, whose miss led us to change Ge's PAW file, the first group was 0.29 eV (26.6%) off, and the first misses. 49 more measured values have no calculated one. A measured peak's assignment to a bonding is itself often inferred, and some were measured on another shell, as Ga's and Ge's 3d. Of the shifts in the first two groups, Si's 36 were 0.20 eV (10.8%) off; O's 12 were 0.50 eV (32.1%) off. As a test of the frozen core, HSE06's shifts between gas molecules were set against all-electron ΔSCF in PySCF: Si 2p was, on average over 5 shifts, 0.26 eV (12%) too large; O 1s was, on average over 15 shifts, 0.02 eV (1%) off. In r²SCAN, a cell of twice the area moved six shifts in three clean stacks by up to 0.04 eV (4% of a shift of 1 eV), and a 4 × 4 mesh of k-points by up to 0.01. A shift between two layers includes this model's interface dipole. Its error can only be judged from the band offsets, which have the functional's own error too. In our DFT code's HSE06 its barrier for holes from amorphous HfO₂ into amorphous SiO₂, as a mean over its interfaces, is 0.54 eV (53%) under the median of 2 laboratories' measurements. Over this study's defects the size checks average 0.02, 0.03 and 0.07 eV at charges 0, ±1 and ±2 (about 9, 3 and 6% of the initial-state changes), though far-reaching forms have none. At ±3 and ±4, where few have one, the correction for the defect's images averages 0.4 eV (25%). No higher charge has one, so those are the least sure. ", "notes": ["A hole and its periodic images can pull an empty level under the filled ones, and the lowest state then has electrons in that level, which sudden photoemission need not put there. Where that happened or was likely, or the run didn't settle, the value is instead that of the state which direct minimisation reaches from the ground state's orbitals, with no empty bands, of which VASP warns. That is so in r²SCAN and PBEsol for O212 in the clean stack, O247 in the clean stack and O142 in the clean stack."], "conventions": "A shift is positive where the binding energy is higher, and counts from a layer's mean line in the clean stack: Si 2p from that of the Si₀.₇₅Ge₀.₂₅ and O 1s from that of the amorphous SiO₂ between interfaces 1 and 2. A mean line is that of the layer's regular inner atoms, with their mean initial state and the mean screening of up to three of them. A shift's initial-state part is that of the core's Kohn–Sham level in the ground state, and its final-state part is the rest, which comes from how the hole is screened. Each binding energy is calculated as a difference from the same line in a gas, and put on an absolute scale by the measured Si 2p at 107.3 eV in SiH₄ (as given in Ozaki, arXiv:1607.05544, 2016) and O 1s at 539.9 eV in H₂O (as given in Huang, J. Chem. Theory Comput., 20, 7990, 2024). A shift uses no measured value. The valence edge of Si₀.₇₅Ge₀.₂₅ is its bulk's, at the layer's middle in the clean stack, in each functional's own bands, and a crystal's includes spin–orbit coupling. Its distance from this cell's last filled level is our DFT code's, with r²SCAN's for PBEsol. A measurement from the Fermi level is higher by that level's height over the edge. An IAO charge is an atom's charge in our DFT code's intrinsic atomic orbitals, in HSE06, without the hole. Atoms keep their numbers in the clean stack. A depth counts from the plane that divides two layers, which an interface's own atoms can lie on either side of. Interface 1 is the upper (001) face of Si₀.₇₅Ge₀.₂₅ under SiO₂. Interface 2 is the first interface of SiO₂ with HfO₂. Interface 3 is the second interface of SiO₂ with HfO₂. Interface 4 is the lower (001) face of Si₀.₇₅Ge₀.₂₅ under SiO₂. Added atoms follow the last. A change is an atom's binding energy with the defect, less its own in the clean stack. Places in Å count from the defect's centre, with z across the layers. A size check is what a cell of twice the area, relaxed again, would add to a line's initial-state part, going by the potential at that atom in our DFT code's HSE06. The values don't include it.", "mean_lines_of_the_clean_stack": [{"line": "Si 2p", "layer": "Si₀.₇₅Ge₀.₂₅", "inner_atoms": 48, "of_which_a_hole_counts_in_the_mean": 1, "shift_eV": "the zero", "Si 2p binding energy from the valence edge of Si₀.₇₅Ge₀.₂₅, eV": {"HSE06": 99.41, "r²SCAN": 99.54, "PBEsol": 99.83}, "standard_deviation_of_their_initial_state_shifts_in_PBEsol_eV": 0.08, "slope_of_the_layer's_initial_state_shifts_along_z_in_PBEsol_eV_per_nm": 0.04, "part of the line that is screening by the other layers, in the continuum model, eV": 0.02}, {"line": "Si 2p", "layer": "amorphous SiO₂ between interfaces 1 and 2", "inner_atoms": 9, "of_which_a_hole_counts_in_the_mean": 3, "shift_eV": {"HSE06": 3.74, "r²SCAN": 3.82, "PBEsol": 3.44}, "Si 2p binding energy from the valence edge of Si₀.₇₅Ge₀.₂₅, eV": {"HSE06": 103.14, "r²SCAN": 103.36, "PBEsol": 103.27}, "standard_deviation_of_their_initial_state_shifts_in_PBEsol_eV": 0.21, "slope_of_the_layer's_initial_state_shifts_along_z_in_PBEsol_eV_per_nm": -0.34, "part of the line that is screening by the other layers, in the continuum model, eV": -0.55}, {"line": "O 1s", "layer": "amorphous SiO₂ between interfaces 1 and 2", "inner_atoms": 14, "of_which_a_hole_counts_in_the_mean": 3, "shift_eV": "the zero", "O 1s binding energy from the valence edge of Si₀.₇₅Ge₀.₂₅, eV": {"HSE06": 532.23, "r²SCAN": 532.53, "PBEsol": 532.67}, "standard_deviation_of_their_initial_state_shifts_in_PBEsol_eV": 0.16, "slope_of_the_layer's_initial_state_shifts_along_z_in_PBEsol_eV_per_nm": -0.34, "part of the line that is screening by the other layers, in the continuum model, eV": -0.55}, {"line": "O 1s", "layer": "amorphous HfO₂", "inner_atoms": 27, "of_which_a_hole_counts_in_the_mean": 3, "shift_eV": {"HSE06": -1.34, "r²SCAN": -1.39, "PBEsol": -1.31}, "O 1s binding energy from the valence edge of Si₀.₇₅Ge₀.₂₅, eV": {"HSE06": 530.89, "r²SCAN": 531.14, "PBEsol": 531.36}, "standard_deviation_of_their_initial_state_shifts_in_PBEsol_eV": 0.23, "slope_of_the_layer's_initial_state_shifts_along_z_in_PBEsol_eV_per_nm": 0.02, "part of the line that is screening by the other layers, in the continuum model, eV": 0.01}, {"line": "Si 2p", "layer": "amorphous SiO₂ between interfaces 3 and 4", "inner_atoms": 8, "of_which_a_hole_counts_in_the_mean": 3, "shift_eV": {"HSE06": 3.93, "r²SCAN": 4.02, "PBEsol": 3.61}, "Si 2p binding energy from the valence edge of Si₀.₇₅Ge₀.₂₅, eV": {"HSE06": 103.34, "r²SCAN": 103.55, "PBEsol": 103.44}, "standard_deviation_of_their_initial_state_shifts_in_PBEsol_eV": 0.53, "slope_of_the_layer's_initial_state_shifts_along_z_in_PBEsol_eV_per_nm": -0.11, "part of the line that is screening by the other layers, in the continuum model, eV": -0.56}, {"line": "O 1s", "layer": "amorphous SiO₂ between interfaces 3 and 4", "inner_atoms": 16, "of_which_a_hole_counts_in_the_mean": 3, "shift_eV": {"HSE06": 0.05, "r²SCAN": 0.04, "PBEsol": 0.03}, "O 1s binding energy from the valence edge of Si₀.₇₅Ge₀.₂₅, eV": {"HSE06": 532.28, "r²SCAN": 532.57, "PBEsol": 532.7}, "standard_deviation_of_their_initial_state_shifts_in_PBEsol_eV": 0.33, "slope_of_the_layer's_initial_state_shifts_along_z_in_PBEsol_eV_per_nm": -0.11, "part of the line that is screening by the other layers, in the continuum model, eV": -0.55}], "the_same_atoms_in_the_clean_stack": [{"atom": "Si96", "place": "0.2 Å into the Si₀.₇₅Ge₀.₂₅ from interface 1", "bonds_angstrom": {"O99": 1.627, "O107": 1.646, "Si88": 2.364, "Ge87": 2.445}, "iao_charge": 1.1, "Si 2p shift, eV": {"HSE06": 1.96, "r²SCAN": 1.99, "PBEsol": 1.77}, "parts_of_PBEsol's_shift_eV": {"initial_state": 1.16, "final_state": 0.61}}, {"atom": "Si95", "place": "0.4 Å into the Si₀.₇₅Ge₀.₂₅ from interface 1", "bonds_angstrom": {"O106": 1.63, "O99": 1.632, "Si84": 2.345, "Si85": 2.388}, "iao_charge": 1.07, "Si 2p shift, eV": {"HSE06": 1.8, "r²SCAN": 1.83, "PBEsol": 1.62}, "parts_of_PBEsol's_shift_eV": {"initial_state": 0.91, "final_state": 0.71}}, {"atom": "O106", "place": "1.0 Å into the amorphous SiO₂ from interface 1", "bonds_angstrom": {"Si160": 1.607, "Si95": 1.63}, "bond_angles_degrees": [145], "iao_charge": -0.9, "O 1s shift, eV": {"HSE06": -0.52, "r²SCAN": -0.53, "PBEsol": -0.5}, "parts_of_PBEsol's_shift_eV": {"initial_state": -0.08, "final_state": -0.42}}], "with_the_defect": [{"charge": "0", "net_spin_moment_mu_B": 0, "Fermi levels at which our DFT code's HSE06 has it lowest of the charges that stayed at the defect, in eV over the valence edge of Si₀.₇₅Ge₀.₂₅ where that layer comes nearest, in a gap of 0.91 eV": [0.0, 0.91], "place": "at interface 1", "new_bonds_angstrom": {"Si95–Si96": 2.5}, "atoms_with_a_hole": [{"atom": "Si96", "which": "1.3 Å from the defect's centre", "place": "0.2 Å into the Si₀.₇₅Ge₀.₂₅ from interface 1", "bonds_angstrom": {"O107": 1.674, "Si88": 2.378, "Ge87": 2.461, "Si95": 2.496}, "iao_charge": 0.57, "Si 2p shift, eV": {"HSE06": 1.32, "r²SCAN": 1.3, "PBEsol": 1.16}, "parts_of_PBEsol's_shift_eV": {"initial_state": 0.96, "final_state": 0.2}, "change_eV": {"HSE06": -0.65, "r²SCAN": -0.69, "PBEsol": -0.6}, "parts_of_PBEsol's_change_eV": {"initial_state": -0.2, "final_state": -0.4}, "size_check_eV": 0.0}, {"atom": "Si95", "which": "1.3 Å from the defect's centre", "place": "0.4 Å into the Si₀.₇₅Ge₀.₂₅ from interface 1", "bonds_angstrom": {"O106": 1.65, "Si84": 2.376, "Si85": 2.404, "Si96": 2.496}, "iao_charge": 0.56, "Si 2p shift, eV": {"HSE06": 1.19, "r²SCAN": 1.17, "PBEsol": 1.05}, "parts_of_PBEsol's_shift_eV": {"initial_state": 0.76, "final_state": 0.29}, "change_eV": {"HSE06": -0.61, "r²SCAN": -0.66, "PBEsol": -0.57}, "parts_of_PBEsol's_change_eV": {"initial_state": -0.15, "final_state": -0.42}, "size_check_eV": 0.0}, {"atom": "O106", "which": "2.2 Å from the defect's centre", "place": "1.1 Å into the amorphous SiO₂ from interface 1", "bonds_angstrom": {"Si160": 1.609, "Si95": 1.65}, "bond_angles_degrees": [148], "iao_charge": -0.9, "O 1s shift, eV": {"HSE06": -0.6, "r²SCAN": -0.62, "PBEsol": -0.6}, "parts_of_PBEsol's_shift_eV": {"initial_state": 0.03, "final_state": -0.63}, "change_eV": {"HSE06": -0.08, "r²SCAN": -0.09, "PBEsol": -0.09}, "parts_of_PBEsol's_change_eV": {"initial_state": 0.11, "final_state": -0.2}, "size_check_eV": 0.0}], "near_atoms_angstrom": {"Si96": [0.92, 0.85, -0.28], "Si95": [-0.98, -0.76, -0.43], "O106": [-1.63, -1.09, 1.05], "O107": [1.55, 1.05, 1.26], "Si85": [-0.07, -2.58, -1.7], "Ge87": [-0.08, 2.72, -1.52], "Si88": [2.58, 0.09, -1.8], "Si84": [-2.78, 0.19, -1.66], "Si160": [-1.63, -2.01, 2.37], "Si175": [2.61, 0.69, 2.45], "Ge80": [1.26, -1.28, -3.24], "Ge79": [-1.42, 1.46, -3.17], "O97": [2.75, -2.65, -0.09], "O220": [-0.51, -3.15, 2.14], "O129": [3.0, -0.87, 2.31], "O169": [-1.06, -1.17, 3.61], "Si94": [1.64, -3.77, -0.57]}, "PBEsol's initial-state changes of the near atoms' lines, with no hole, eV": {"Si96 2p": -0.2, "Si95 2p": -0.15, "O106 1s": 0.11, "O107 1s": 0.09, "Si85 2p": 0.07, "Ge87 2p": 0.03, "Si88 2p": 0.07, "Si84 2p": 0.13, "Si160 2p": 0.03, "Si175 2p": 0.08, "Ge80 2p": -0.03, "Ge79 2p": -0.01, "O97 1s": 0.0, "O220 1s": 0.01, "O129 1s": -0.04, "O169 1s": -0.05, "Si94 2p": -0.02}}], "agreement_of_the_functionals_on_the_changes": {"margin": 0.1, "all methods": {"on_each_atom's_sign": {"agree": 2, "disagree": 0, "too_close_to_tell": 1}, "on_each_pair's_order": {"agree": 2, "disagree": 0, "too_close_to_tell": 1}}, "r²SCAN against HSE06": {"on_each_atom's_sign": {"agree": 2, "disagree": 0, "too_close_to_tell": 1}, "on_each_pair's_order": {"agree": 2, "disagree": 0, "too_close_to_tell": 1}, "mean_difference": -0.0333, "mean_absolute_difference_as_percent_of_the_mean_size": 7.5, "mean_absolute_difference_in_changes_between_atoms_as_percent_of_their_mean_size": 7.0}, "PBEsol against HSE06": {"on_each_atom's_sign": {"agree": 2, "disagree": 0, "too_close_to_tell": 1}, "on_each_pair's_order": {"agree": 2, "disagree": 0, "too_close_to_tell": 1}, "mean_difference": 0.0267, "mean_absolute_difference_as_percent_of_the_mean_size": 7.5, "mean_absolute_difference_in_changes_between_atoms_as_percent_of_their_mean_size": 10.5}}, "median minutes for one hole on 32 CPUs, with each functional starting from the last one's orbitals": {"PBEsol": 14.3, "r²SCAN": 11.7, "HSE06": 74.0}, "run_times": ["single points of the ground state in VASP, in PBEsol, then r²SCAN, then HSE06, 2 runs (288 to 289 atoms): 5,301 to 6,839 s each on 32 vCPUs (AMD EPYC, Intel Xeon).", "single points with a core hole in VASP, in PBEsol, then r²SCAN, then HSE06, 22 runs (288 to 289 atoms): 3,555 to 10,759 s each on 32 vCPUs (AMD EPYC, Intel Xeon).", "single points with a core hole and no empty bands in VASP, from PBEsol's ground state, in PBEsol, then r²SCAN, 3 runs (289 atoms): 1,570 to 3,064 s each on 32 vCPUs (AMD EPYC, Intel Xeon)."]}